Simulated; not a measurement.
{"formula": "C14H12ClNO", "space_group": "Pc", "property": "relaxed structure and formation energy", "method": {"name": "r²SCAN+rVV10", "program": "dft", "known_error": "On molecular and organic crystals with hydrogen in our tests, none with a Hubbard U, it put 14 formation energies 0.1 eV per atom below their measured enthalpies, and made volumes 5% too small, on average. Its competing phases and elements may have used any of our builds. Put on one zero, their energies agreed within 0.13 meV per atom in nine of ten, but about one magnetic run in fifty ended in another state."}, "notes": ["The hull is built from a list of measured and predicted phases of these elements, in the same method. Most of those were relaxed by a learned potential and then loosely by DFT, which in a few left the potential's cell as it was.", "The formation energy leaves out zero-point energy, which matters with so much hydrogen.", "The cohesive energy is relative to free atoms, and not to free molecules.", "An organic compound can lie far above the hull and still keep, since its bonds change only over high barriers.", "The groups are judged by their atoms' distances, and leave out bonds to metals.", "A label such as C1 counts that element's sites, in the structure's order.", "The formation energy is relative to graphite, H₂ molecules, O₂ molecules, N₂ molecules and Cl₂ molecules.", "Our list of phases has no other structure of this formula, so none was compared.", "In a crystal of molecules, the gap in r²SCAN+rVV10 was typically 35 to 45% narrower than by G₀W₀ in our tests."], "structure": {"cell": {"a": 13.714, "b": 6.735, "c": 6.026, "beta": 95.99}, "sites": [["C", "2a", 0, 0.1689, 0], ["C", "2a", 0.0162, 0.3295, 0.4263], ["C", "2a", 0.0917, 0.1874, 0.1189], ["C", "2a", 0.1006, 0.2694, 0.3336], ["C", "2a", 0.2709, 0.3097, 0.3731], ["C", "2a", 0.3652, 0.2864, 0.5005], ["C", "2a", 0.3724, 0.2133, 0.7222], ["C", "2a", 0.4512, 0.322, 0.3997], ["C", "2a", 0.4647, 0.1743, 0.8346], ["C", "2a", 0.5414, 0.2826, 0.5149], ["C", "2a", 0.5489, 0.2086, 0.7321], ["C", "2a", 0.8168, 0.2069, 0.9591], ["C", "2a", 0.9152, 0.2311, 0.0896], ["C", "2a", 0.9251, 0.3122, 0.3042], ["H", "2a", 0.0232, 0.3918, 0.593], ["H", "2a", 0.1562, 0.1321, 0.0495], ["H", "2a", 0.2343, 0.2139, 0.7107], ["H", "2a", 0.2699, 0.3465, 0.196], ["H", "2a", 0.446, 0.3776, 0.2301], ["H", "2a", 0.4694, 0.1147, 1.0022], ["H", "2a", 0.6202, 0.1765, 0.8195], ["H", "2a", 0.7852, 0.061, -0.0105], ["H", "2a", 0.7651, 0.3194, 1.0047], ["H", "2a", 0.8222, 0.2179, 0.78], ["H", "2a", 0.8604, 0.3627, 0.3775], ["H", "2a", 0.9939, 0.1031, 0.8349], ["O", "2a", 0.2923, 0.1798, 0.8249], ["N", "2a", 0.191, 0.2801, 0.4643], ["Cl", "2a", 0.6472, 0.316, 0.3829]], "relaxed_in": "r²SCAN+rVV10", "before_relaxation": {"source": "a measured one from the Crystallography Open Database", "space_group": "Pc", "cell": {"a": 13.846, "b": 6.986, "c": 6.176, "beta": 96.36}, "sites": [["C", "2a", 0, 0.172, 0], ["C", "2a", 0.0177, 0.3271, 0.412], ["C", "2a", 0.0907, 0.188, 0.1179], ["C", "2a", 0.1007, 0.2677, 0.3253], ["C", "2a", 0.2697, 0.304, 0.3718], ["C", "2a", 0.3633, 0.2843, 0.4987], ["C", "2a", 0.3712, 0.2147, 0.7157], ["C", "2a", 0.4486, 0.3166, 0.4043], ["C", "2a", 0.4626, 0.1775, 0.8249], ["C", "2a", 0.5378, 0.2815, 0.5182], ["C", "2a", 0.5443, 0.2122, 0.7291], ["C", "2a", 0.8187, 0.208, 0.9593], ["C", "2a", 0.9173, 0.2316, 0.0871], ["C", "2a", 0.9272, 0.3099, 0.2924], ["H", "2a", 0.0226, 0.3789, 0.5515], ["H", "2a", 0.1454, 0.1451, 0.0576], ["H", "2a", 0.2425, 0.209, 0.7348], ["H", "2a", 0.2669, 0.3382, 0.2258], ["H", "2a", 0.4452, 0.3625, 0.2623], ["H", "2a", 0.4677, 0.1283, 0.9656], ["H", "2a", 0.6049, 0.1893, 0.8055], ["H", "2a", 0.779, 0.1275, 0.0389], ["H", "2a", 0.7885, 0.3311, 0.9367], ["H", "2a", 0.826, 0.1504, 0.8209], ["H", "2a", 0.8722, 0.3521, 0.3523], ["H", "2a", 0.9947, 0.1205, 0.8604], ["O", "2a", 0.2912, 0.1805, 0.8164], ["N", "2a", 0.191, 0.2755, 0.4558], ["Cl", "2a", 0.6425, 0.3169, 0.3935]]}}, "values": {"formation_energy_eV_per_atom": -0.097, "energy_above_hull_meV_per_atom": 226, "cohesive_energy_eV_per_atom": 5.09, "band_gap_eV": 2.61, "gap_is_direct": false, "least_direct_gap_eV": 2.72, "density_g_per_cm3": 1.47, "volume_Å3_per_atom": 9.54, "magnetic_order": "none", "covalent_groups_of_non_metals_per_formula_unit": {"C14H12ClNO": 1}, "dimensions_of_bonding": 0, "is_polar": true, "nearest_neighbours_Å": {"H–O": 1.02, "C–H": 1.08, "C–N": 1.29, "C–O": 1.34, "C–C": 1.38, "C–Cl": 1.74}, "neighbours": {"C1, C2, C3, C8, C9, C11 and C14": "1 H at 1.08 to 1.09 Å and 2 C at 1.38 to 1.40 Å (C–C–C 120 to 121°)", "C4": "2 C at 1.40 Å and 1 N at 1.40 Å", "C5": "1 H at 1.09 Å, 1 N at 1.29 Å and 1 C at 1.44 Å (N–C–C 121°)", "C6 and C13": "3 C at 1.40 to 1.50 Å", "C7": "1 O at 1.34 Å and 2 C at 1.40 and 1.42 Å", "C10": "2 C at 1.38 and 1.39 Å (121° apart) and 1 Cl at 1.74 Å", "C12": "3 H (2 at 1.09 and 1 at 1.10 Å) and 1 C at 1.50 Å", "H1, H2, H4, H5, H6, H7, H8, H9, H10, H11 and H12": "1 C at 1.08 to 1.10 Å", "H3": "1 O at 1.02 Å, facing 1 N at 1.60 Å (O–H···N 151°)", "O": "1 H at 1.02 Å and 1 C at 1.34 Å", "N": "2 C at 1.29 and 1.40 Å (121° apart)", "Cl": "1 C at 1.74 Å"}, "lowest_mixture_of_other_formulas": [{"formula": "C", "share_of_atoms": 0.431}, {"formula": "CH4", "space_group": "I-43m", "share_of_atoms": 0.259, "formation_energy_eV_per_atom": -0.258, "structure_is_from": "the Materials Project"}, {"formula": "NH4Cl", "space_group": "P-43m", "share_of_atoms": 0.207, "formation_energy_eV_per_atom": -0.706, "structure_is_from": "the Materials Project"}, {"formula": "H2O", "space_group": "R-3", "share_of_atoms": 0.103, "formation_energy_eV_per_atom": -1.067, "structure_is_from": "the Materials Project"}], "energy_above_that_mixture_meV_per_atom": 226}, "measured": ["Measured at 298 K: a = 13.846 Å, b = 6.986 Å, c = 6.176 Å and β = 96.36° (Zhang and Li, Acta Crystallographica E, 2007; COD 2211932). The relaxed volume is 6.8% smaller. In the measured cell, the relaxed fractional coordinates put every atom but H within 0.11 Å of its measured place, and every H within 0.58 Å. A measured place of H is often rough, above all where it was found with X-rays, which hardly see H and put it too near the atom that it is bonded to."], "notes_on_the_results": {"notes": ["DFT reaches this structure both by itself and after a learned potential has taken the relaxation's first steps. No distortion of lower symmetry was looked for, except any that an order of spins or orbitals brings, so the crystal may be unstable against one.", "Its volume ends 7% smaller than in the measured structure from which it began. The calculation leaves out thermal and zero-point expansion.", "The strongest bonds, judged by their lengths, form separate C₁₄H₁₂ONCl groups, and the shortest contact between those is H–H at 2.28 Å. Between atoms other than H it is C–O at 3.33 Å.", "No moments survive from a start with parallel spins.", "The band gap is indirect, from the zone-boundary point k = (0.5, 0, 0) to the zone-boundary point k = (0.5, 0.5, −0.5). The least direct gap lies at the zone-boundary point k = (0.5, 0, 0). Here k is in the reciprocal axes of the conventional cell."]}, "run_times": {"relaxation_and_ground_state": ["The learned potential PET-MAD, first guess at the structure, which DFT may not use (58 atoms): 51 s on 4 vCPUs (AMD EPYC).", "r²SCAN+rVV10 single point, 2 runs (58 atoms, spin-polarised): 14 s (16 k-points) and 18 s (18 k-points) on 16 vCPUs (AMD EPYC).", "r²SCAN+rVV10 relaxation, 5 runs (58 atoms): from 15 s (24 k-points, 2 steps) to 30 s (18 k-points, 14 steps) on 16 vCPUs (AMD EPYC), summing to 1.9 min.", "r²SCAN+rVV10 single point with band energies, 2 runs (58 atoms, 24 k-points): 17 s (bands at 21 k-points) and 30 s (bands at 57 k-points) on 16 vCPUs (AMD EPYC).", "Together these used 55 vCPU-minutes."]}}